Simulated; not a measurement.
{"formula": "RbYSnS3", "space_group": "Pnma", "property": "electric field gradients and quadrupole couplings", "method": {"name": "r²SCAN+rVV10", "program": "dft", "known_error": "In our tests on 74 crystals, 83 quadrupole couplings of various elements lay typically 10% from the measured ones, and within 25% four times in five, though small ones can be far off."}, "notes": ["The gradients are for atoms at rest. Vzz is the tensor's principal value of largest size. A coupling is the size of eQVzz/h, for the isotope's tabulated quadrupole moment Q (Stone, IAEA, INDC(NDS)-0833, 2021). A site's number counts its element's sites in the structure's order.", "Spin–orbit coupling is left out, which can move the gradients at and beside Sn. In our tests it moved some heavy elements' by next to nothing, and Bi's in Bi₂Se₃ by over half.", "The remaining notes are on the crystal's structure and ground state.", "The gap in r²SCAN+rVV10 is typically 20 to 30% too narrow, by our tests."], "caution": "Some of these results are doubtful; see the notes after them.", "structure": {"cell": {"a": 15.194, "b": 4.008, "c": 11.694}, "sites": [["Rb", "4c", 0.2322, 0.25, 0.0965], ["Y", "4c", 0.4953, 0.25, 0.1434], ["Sn", "4c", 0.0446, 0.25, 0.9091], ["S", "4c", 0.0984, 0.25, 0.5426], ["S", "4c", 0.3692, 0.25, 0.3192], ["S", "4c", 0.4201, 0.25, 0.732]], "relaxed_in": "r²SCAN+rVV10", "starting_structure": "a calculated one from the Open Quantum Materials Database"}, "values": {"sites": {"Rb": {"Vzz_1e21_V_per_m2": -4.64, "asymmetry": 0.2, "Vzz_axis": "at 37° to its shortest bond (to S)", "isotope": "87Rb", "quadrupole_coupling_size_MHz": 15.0, "highest_NQR_line_MHz": 7.54}, "Y": {"Vzz_1e21_V_per_m2": 2.21, "asymmetry": 0.16}, "Sn": {"Vzz_1e21_V_per_m2": -14.2, "asymmetry": 0.05}, "S1": {"Vzz_1e21_V_per_m2": -0.76, "asymmetry": 0.58, "isotope": "33S", "quadrupole_coupling_size_MHz": 1.27, "highest_NQR_line_MHz": 0.671}, "S2": {"Vzz_1e21_V_per_m2": -7.21, "asymmetry": 0.96, "isotope": "33S", "quadrupole_coupling_size_MHz": 12.1, "highest_NQR_line_MHz": 6.92}, "S3": {"Vzz_1e21_V_per_m2": 9.68, "asymmetry": 0.01, "isotope": "33S", "quadrupole_coupling_size_MHz": 16.2, "highest_NQR_line_MHz": 8.12}}}, "ground_state": {"method": "r²SCAN+rVV10", "program": "dft", "energy_above_hull_meV_per_atom": 40, "magnetic_order": "none"}, "notes_on_the_results": {"notes": ["Where the asymmetry is near 1, Vzz's sign and axis say little."]}, "run_times": {"this_property": ["r²SCAN+rVV10 single point with electric field gradients (24 atoms, 60 k-points): 8 s on 16 vCPUs (AMD EPYC)."]}}